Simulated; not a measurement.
{"formula": "In2TiO5", "space_group": "Pnma", "property": "band gap", "method": {"name": "HSE06, without phonons or spin–orbit coupling, but for the values that name the coupling", "program": "dft", "known_error": "In our tests on 25 oxides of early transition metals to which it gave 2 to 4 eV, HSE06 missed the measured gap, mostly an edge of absorption, by 0.4 eV on average, and was usually too wide."}, "notes": ["HSE06's band edges were sought on its k-mesh, at points where the ground state's bands lie at or near their edges, and where its own levels pointed to a narrower gap. So a place that symmetry doesn't fix is usually taken from those bands, and is only rough.", "Coordinates of k are in the reciprocal axes of the conventional cell."], "values": {"band_gap_eV": 3.69, "gap_type": "indirect, but nearly direct", "valence_top_at": "near k = (0.5, 0.33, 0)", "conduction_bottom_at": "Γ", "least_direct_gap_eV": 3.72, "least_direct_gap_at": "Γ", "band_gap_with_spin_orbit_eV": 3.69}, "structure": {"cell": {"a": 7.278, "b": 3.5, "c": 14.955}, "sites": [["In", "4c", 0.1, 0.25, 0.0835], ["In", "4c", 0.1725, 0.25, 0.7395], ["Ti", "4c", 0.1088, 0.25, 0.4221], ["O", "4c", 0.241, 0.25, 0.3195], ["O", "4c", 0.3464, 0.25, 0.4957], ["O", "4c", 0.3714, 0.25, 0.1487], ["O", "4c", 0.4265, 0.25, 0.9545], ["O", "4c", 0.4391, 0.25, 0.6756]], "relaxed_in": "r²SCAN", "starting_structure": "a calculated one from the Materials Project"}, "ground_state": {"method": "r²SCAN", "program": "dft", "energy_above_hull_meV_per_atom": 0, "band_gap_eV": 2.75, "magnetic_order": "none"}, "notes_on_the_results": {"notes": ["Spin–orbit coupling doesn't change the gap in r²SCAN on this structure, and so is taken not to change HSE06's."]}, "run_times": {"this_property": ["HSE06 single point with band energies (32 atoms, 30 k-points, bands at 3 k-points): 3.6 min on 16 vCPUs (AMD EPYC).", "r²SCAN+SOC single point with band energies (32 atoms, 30 k-points, with a search for the band edges): 19 min on 16 vCPUs (AMD EPYC).", "Together these used 6.0 vCPU-hours.", "Of these, the runs added for a study of the band edges with spin–orbit coupling used 5.0 vCPU-hours."]}}